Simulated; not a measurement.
{"formula": "Li10B14O25Cl2", "space_group": "F23", "property": "lattice thermal conductivity", "of": {"temperature_K": 600}, "method": {"name": "the phonons' Boltzmann equation with three-phonon, four-phonon and isotope scattering, and wave-like tunnelling between branches, on forces from r²SCAN", "program": "The DFT code, phono3py 4.13 and FourPhonon 1.3, with our own scripts for the force constants", "known_error": "In our tests near 300 K, some in PBEsol, crystals that were too anharmonic for this method or had imaginary modes came out at 0.3 to 4 times the measured value."}, "notes": ["The crystal is taken as perfectly ordered, and any mixing of its elements on one kind of site, as in a solid solution, would usually lower the conductivity, and greatly if their masses differ widely.", "An element's sites are numbered in the order in which the structure lists them.", "Wavevectors q are in the reciprocal axes of the conventional cell.", "The remaining notes are on the crystal's structure and ground state.", "The gap in r²SCAN is typically 20 to 30% too narrow, by our tests."], "caution": "Some of these results are doubtful; see the notes after them.", "structure": {"cell": {"a": 12.093}, "sites": [["Li", "16e", 0.1153, 0.1153, 0.1153], ["Li", "24f", 0.2929, 0, 0], ["B", "16e", 0.3309, 0.3309, 0.3309], ["B", "16e", 0.8507, 0.8507, 0.8507], ["B", "24g", 0.5007, 0.25, 0.25], ["O", "4c", 0.25, 0.25, 0.25], ["O", "48h", 0.0677, 0.1507, 0.7719], ["O", "48h", 0.0702, 0.2316, 0.3477], ["Cl", "4a", 0, 0, 0], ["Cl", "4b", 0.5, 0.5, 0.5]], "relaxed_in": "r²SCAN", "starting_structure": "a calculated one from the Materials Project"}, "values": {"conductivity_W_per_m_K": null}, "ground_state": {"method": "r²SCAN", "program": "dft", "energy_above_hull_meV_per_atom": 0, "magnetic_order": "none"}, "notes_on_the_results": {"notes": ["The conductivity isn't settled, since at 600 K the calculated widths of its phonons are on average 11.9% of their frequencies, and we trust this perturbation theory only up to 8%. Without four-phonon scattering, whose calculated rates are unsure once they are so high, the mean width would be 6.6%. The fitted force constants give no imaginary phonon.", "The mesh of phonons is too coarse for it. The solution itself came to 2.57 W/(m K), as a mean over directions. That and the figures below may be far off, and count as no values. In our tests, crystals that were too anharmonic mostly came out at 0.4 to 0.9 times their measured conductivities, but CuI at 4 times. The force constants were fitted to the forces in 28 randomly displaced supercells, with Born charges found by perturbation theory with r²SCAN.", "The heat capacity is 3.90 MJ/(m³ K). In displacements as large as classical thermal motion's, the cubic forces are 16% of the harmonic ones. The strongest bonds set that figure, which says little of a loosely held atom. Over all the modes, most of which carry little heat, the phonons' widths are on average 11.9% of their frequencies, and would be 6.6% without four-phonon scattering. Four-phonon collisions make 14% of the scattering of those that carry the heat.", "Half of the heat is carried by phonons below 89 cm⁻¹, and nine tenths below 645, in a spectrum that reaches 1422. Half is carried by free paths of over 8.8 nm, in modes that hold 0.27% of the heat capacity. Half is carried by phonons that are faster than 4.8 km/s, and half by those that live longer than 1.5 ps. These medians follow whichever modes still carry the heat, so more scattering can raise them.", "By frequency, in steps of 100 cm⁻¹ from zero, the shares of the heat are 71, 11, 2, 2, 1, 2, 2, 3 and 3%, with 3% above 900. By branch, counted from the lowest at each wavevector, the first 6 carry 26, 28, 24, 1, 1 and 0%, and the other 147 together 20%.", "These are the 8 modes with the largest shares of the heat on this mesh of 125 wavevectors, each with its number of equivalent wavevectors, its frequency, speed and lifetime, and their joint share: branch 3 at q = (1/5, 1/5, 1/5), ×8, 87 cm⁻¹, 8.4 km/s, 1.9 ps, 13.5%; branch 1 at q = (1/5, 1/5, 1/5), ×8, 50 cm⁻¹, 4.9 km/s, 4.3 ps, 10.7%; branch 3 at q = (2/5, 0, 0), ×6, 93 cm⁻¹, 7.4 km/s, 2.1 ps, 8.4%; branch 2 at q = (1/5, 1/5, 1/5), ×8, 50 cm⁻¹, 4.9 km/s, 3.1 ps, 7.8%; branch 2 at q = (2/5, 0, 0), ×6, 64 cm⁻¹, 5.3 km/s, 3.3 ps, 6.8%; branch 2 at q = (3/5, 1/5, 1/5), ×24, 97 cm⁻¹, 4.6 km/s, 1.3 ps, 6.0%; branch 2 at q = (2/5, 2/5, 0), ×12, 89 cm⁻¹, 5.2 km/s, 1.4 ps, 4.7%; branch 1 at q = (3/5, 1/5, 1/5), ×24, 94 cm⁻¹, 4.0 km/s, 1.3 ps, 4.5%. The modes nearest Γ also stand for the longer waves that the mesh misses, so their shares, and those of the lowest frequencies, depend on the mesh.", "It would be 9% higher without four-phonon scattering, the same with one isotope of each element, and the same by relaxation times. Tunnelling between modes gives 59% of it, or 1.5 W/(m K), which is left out of the shares of the heat above. Our own correction for the longest sound waves, which phono3py's mesh samples poorly, gives 9% of the conductivity. In grains of 100 nm, whose walls scatter every phonon, it is 2.46 W/(m K), or 96% as much. That includes 1.5 W/(m K) of tunnelling, which was calculated again with the walls' scattering added to the modes' widths. Of the heat in those grains, tunnelling aside, half is carried below 91 cm⁻¹ and nine tenths below 695, and the lowest three branches carry 75%. Tunnelling isn't calculated again for the mean values without four-phonon scattering and with one isotope of each element, but is held at 1.5 W/(m K).", "By the fitted force constants, the lowest optical mode at Γ is 129 cm⁻¹, with 56% of its kinetic energy on Cl (43% on Cl1 and 14% on Cl2) and 32% on O (26% on O2); and the lowest mode of the waves that double the cell, at L, is 101 cm⁻¹, moving the atoms mostly across the wavevector, with 53% of its kinetic energy on O (30% on O3 and 21% on O2), 20% on B, 17% on Cl and 10% on Li. A mode can be low because its atoms are heavy, so these shares needn't show which atom is held most loosely.", "At 600 K its phonons are strongly damped. Heat then also shifts their frequencies, which is left out, and can change the value by a third or more.", "A separate calculation of its harmonic spectrum, by frozen waves, found no imaginary mode at its own wavevectors."]}, "run_times": {"this_property": ["Drawing of randomly displaced supercells: 5 s on 4 vCPUs (Intel Xeon).", "r²SCAN single point, 32 runs: from 9 s (153 atoms, 2 k-points) to 32 s (204 atoms, 2×2×2 k-mesh) on 16 vCPUs (AMD EPYC), summing to 8.9 min.", "r²SCAN DFPT permittivity and Born charges with their ground state (51 atoms, 3×3×3 k-mesh, further k-points of its own for the field's response): 21 s on 16 vCPUs (Intel Xeon).", "phono3py and FourPhonon, phonon Boltzmann transport with three-phonon scattering and randomly sampled four-phonon processes, after a fit of force constants to given forces (51 atoms, 125 three-phonon q-points): 6.8 min on 16 vCPUs (AMD EPYC).", "Together these used 4.3 vCPU-hours."]}}